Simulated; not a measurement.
{"formula": "Sr2ZnAsP", "space_group": "Cmc2_1", "property": "lattice thermal conductivity", "of": {"temperature_K": 600}, "method": {"name": "the phonons' Boltzmann equation with three-phonon, four-phonon and isotope scattering, and wave-like tunnelling between branches, on forces from r²SCAN+rVV10", "program": "The DFT code, phono3py 4.13 and FourPhonon 1.3, with our own scripts for the force constants", "known_error": "In our tests near 300 K, some in PBEsol, crystals that were too anharmonic for this method or had imaginary modes came out at 0.3 to 4 times the measured value."}, "notes": ["The crystal is taken as perfectly ordered, and any mixing of its elements on one kind of site, as in a solid solution, would usually lower the conductivity, and greatly if their masses differ widely.", "An element's sites are numbered in the order in which the structure lists them.", "Wavevectors q are in the reciprocal axes of the conventional cell. After ≡ comes the shortest equivalent one."], "caution": "Some of these results are doubtful; see the notes after them.", "structure": {"cell": {"a": 4.272, "b": 16.475, "c": 7.34}, "sites": [["Sr", "4a", 0, 0.0316, 0], ["Sr", "4a", 0, 0.2026, 0.3164], ["Zn", "4a", 0, 0.4063, 0.1376], ["As", "4a", 0, 0.1667, 0.7267], ["P", "4a", 0, 0.4394, 0.7967]], "relaxed_in": "r²SCAN+rVV10", "starting_structure": "a calculated one from the Open Quantum Materials Database"}, "values": {"conductivity_W_per_m_K": null}, "ground_state": {"method": "r²SCAN+rVV10", "program": "dft", "energy_above_hull_meV_per_atom": 9, "magnetic_order": "none"}, "notes_on_the_results": {"notes": ["The conductivity isn't settled, since at 600 K the calculated widths of its phonons are on average 13.6% of their frequencies, and we trust this perturbation theory only up to 8%. Without four-phonon scattering, whose calculated rates are unsure once they are so high, the mean width would be 7.0%. The fitted force constants give no imaginary phonon.", "The solution itself came to 0.56 W/(m K), as a mean over directions. That and the figures below may be far off, and count as no values. In our tests, crystals that were too anharmonic mostly came out at 0.4 to 0.9 times their measured conductivities, but CuI at 4 times. The force constants were fitted to the forces in 142 randomly displaced supercells, with Born charges found by perturbation theory with r²SCAN.", "By direction, the solution came to 0.70 W/(m K) along a, 0.39 along b and 0.59 along c.", "The heat capacity is 1.58 MJ/(m³ K). In displacements as large as classical thermal motion's, the cubic forces are 25% of the harmonic ones. The strongest bonds set that figure, which says little of a loosely held atom. Over all the modes, most of which carry little heat, the phonons' widths are on average 13.6% of their frequencies, and would be 7.0% without four-phonon scattering. Four-phonon collisions make 29% of the scattering of those that carry the heat.", "Half of the heat is carried by phonons below 58 cm⁻¹, and nine tenths below 173, in a spectrum that reaches 282. Half is carried by free paths of over 1.8 nm, in modes that hold 2.2% of the heat capacity. Half is carried by phonons that are faster than 1.6 km/s, and half by those that live longer than 1.2 ps. These medians follow whichever modes still carry the heat, so more scattering can raise them.", "By frequency, in steps of 25 cm⁻¹ from zero, the shares of the heat are 24, 22, 14, 8, 8, 9, 5, 2, 1 and 4%, with 2% above 250. By branch, counted from the lowest at each wavevector, the first 6 carry 12, 33, 11, 2, 3 and 4%, and the other 24 together 35%.", "These are the 8 modes with the largest shares of the heat on this mesh of 810 wavevectors, each with its number of equivalent wavevectors, its frequency, speed and lifetime, and their joint share: branch 2 at q = (0, 0, 1/9), ×2, 15 cm⁻¹, 2.9 km/s, 34 ps, 5.7%; branch 2 at q = (0, 1/3, 1/9), ×4, 25 cm⁻¹, 2.8 km/s, 8.3 ps, 2.9%; branch 1 at q = (1/15, 0, 0), ×2, 15 cm⁻¹, 2.9 km/s, 16 ps, 2.8%; branch 2 at q = (1/15, 0, 0), ×2, 15 cm⁻¹, 2.9 km/s, 14 ps, 2.5%; branch 3 at q = (1/15, 0, 1/9), ×4, 34 cm⁻¹, 4.6 km/s, 3.2 ps, 2.4%; branch 2 at q = (0, 1/3, 0), ×2, 20 cm⁻¹, 2.9 km/s, 9.7 ps, 2.3%; branch 1 at q = (1/15, 0, 1/9), ×4, 18 cm⁻¹, 2.3 km/s, 8.4 ps, 1.6%; branch 2 at q = (1/15, 0, 1/9), ×4, 20 cm⁻¹, 2.7 km/s, 5.4 ps, 1.4%. The modes nearest Γ also stand for the longer waves that the mesh misses, so their shares, and those of the lowest frequencies, depend on the mesh. The four-phonon rates are sampled at random, so the lifetime and share of a mode that is scattered mostly that way can be far off.", "It would be 45% higher without four-phonon scattering, the same with one isotope of each element, and the same by relaxation times, which treat every collision as resisting the flow. Tunnelling between modes gives 43% of it, or 0.24 W/(m K), which is left out of the shares of the heat above. Our own correction for the longest sound waves, which phono3py's mesh samples poorly, gives 6% of the conductivity. In grains of 100 nm, whose walls scatter every phonon, it is 0.53 W/(m K), or 95% as much. That includes 0.24 W/(m K) of tunnelling, which was calculated again with the walls' scattering added to the modes' widths. Of the heat in those grains, tunnelling aside, half is carried below 66 cm⁻¹ and nine tenths below 182, and the lowest three branches carry 51%. With tunnelling, the conductivity within such a grain is 0.67 W/(m K) along a, 0.37 along b and 0.54 along c. Tunnelling isn't calculated again for the mean values without four-phonon scattering and with one isotope of each element, but is held at 0.24 W/(m K).", "By the fitted force constants, the lowest optical mode at Γ is 58 cm⁻¹, with 86% of its kinetic energy on Zn; and the lowest mode of the waves that double the cell, at q = (1, 0, 1/2) ≡ (0, 1, 1/2), is 37 cm⁻¹, with 54% of its kinetic energy on Sr (39% on Sr2 and 15% on Sr1), 26% on As and 17% on Zn. Under 40 cm⁻¹ the fit can be off by tens of cm⁻¹, and can hide a weak instability. A mode can be low because its atoms are heavy, so these shares needn't show which atom is held most loosely.", "At 600 K its phonons are strongly damped. Heat then also shifts their frequencies, which is left out, and can change the value by a third or more.", "A separate calculation of its harmonic spectrum, by frozen waves, found no imaginary mode at its own wavevectors.", "The remaining notes are on the crystal's structure and ground state.", "Another structure of this formula, one from OQMD in space group Cmc2_1 too but with its atoms arranged differently, lies 9 meV per atom below the crystal.", "At its size, the gap in r²SCAN+rVV10 is typically 20 to 40% too narrow, by our tests, and can be under half the real one."]}, "run_times": {"this_property": ["Drawing of randomly displaced supercells: 1 s on 4 vCPUs (AMD EPYC).", "r²SCAN+rVV10 single point, 144 runs: from 5 s (30 atoms, 8 k-points) to 44 s (50 atoms, 8 k-points) on 16 vCPUs, summing to 35 min.", "r²SCAN+rVV10 single point, 2 runs (40 atoms, 4 k-points): 28 s each on 4 vCPUs (Intel Xeon).", "r²SCAN DFPT permittivity and Born charges with their ground state (10 atoms, 120 k-points, 540-point k-mesh for the density and further k-points of its own for the field's response): 72 s on 16 vCPUs (AMD EPYC).", "phono3py and FourPhonon, phonon Boltzmann transport with three-phonon scattering and randomly sampled four-phonon processes, after a fit of force constants to given forces (10 atoms, 810 three-phonon q-points): 3.8 min on 16 vCPUs (AMD EPYC).", "Together these used 11 vCPU-hours."]}}